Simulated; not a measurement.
{"formula": "BaHgO2", "space_group": "P6_322", "property": "orbital make-up of the electronic states", "method": {"name": "r²SCAN, with Löwdin's projections of the states", "program": "our DFT code", "known_error": "In our tests on 61 crystals, our DFT code and VASP agreed within 0.05 eV on a centre and 1 point on a share nine times in ten, but another choice of orbitals often changes a share by 10 to 60% of itself, and typically moves a centre by 0.1 eV, or by 0.3 for an early metal's d and 0.7 for a metal's p."}, "notes": ["Our DFT code projects the states on free atoms' orbitals, made orthogonal by Löwdin's method, and our own script averages over energy, so counts and shares are approximate.", "A shell's centre is the mean energy of the middle 80% of its filled states, over all its element's atoms, and its marks are the means around their 10% and 90% points. Its count includes its share of the bonds, so a formally empty shell has one too.", "What a shell has below the lowest energy that is counted, as in the 2s bands of N, O and F, is left out, so its count can be short.", "Energies are from the valence-band top, and states are counted down to −12 eV, or −17 for Ba 5p and Hg 5d. A shell may have gaps between its marks, so its centre is a mean and needn't be a level. Weight in a distant band can pull a mark far out, and the centre too.", "The shares of the highest filled and the lowest empty state are means over any states that are degenerate with them. Those within 0.3 eV can differ, since a flatter band nearby can outweigh that state.", "The empty d shell of Ba is projected on for the shares, and not for the counts.", "The d shell of Ba is wide enough to take in part of the neighbours' states, so its weight in the filled states can be too high.", "These states are calculated without spin–orbit coupling, which would split Ba 5p and Hg 5d.", "The remaining notes are on the crystal's structure and ground state.", "A real form can lie above another if it is made at high pressure or temperature. DFT can also misrank two forms, as r²SCAN puts rutile above anatase, and hcp Co above bcc.", "The gap in r²SCAN is typically 20 to 30% too narrow, by our tests."], "caution": "Some of these results are doubtful; see the notes after them.", "values": {"filled_shells": {"Ba 5p": {"electrons_per_atom": 5.9, "centre_eV": -10.72, "lower_mark_eV": -11.1, "upper_mark_eV": -9.8}, "Hg 5d": {"electrons_per_atom": 9.6, "centre_eV": -6.02, "lower_mark_eV": -6.5, "upper_mark_eV": -4.6}, "O 2p": {"electrons_per_atom": 5.3, "centre_eV": -1.39, "lower_mark_eV": -4.6, "upper_mark_eV": -0.3}}, "shares_within_0.3_eV_of_the_valence_band_top_percent": {"O 2p": 86, "Hg 5d": 7, "Ba 5d": 2, "the rest": 5}, "shares_within_0.3_eV_of_the_conduction_band_bottom_percent": {"O 2p": 25, "Hg 5d": 9, "Ba 5d": 8, "the rest": 58}, "shares_of_the_highest_filled_state_percent": {"O 2p": 87, "Hg 5d": 7, "the rest": 6}, "shares_of_the_lowest_empty_state_percent": {"O 2p": 23, "Hg 5d": 11, "Ba 5d": 5, "the rest": 61}}, "structure": {"cell": {"a": 6.843, "c": 12.529}, "sites": [["Ba", "2a", 0, 0, 0], ["Ba", "4f", "1/3", "2/3", 0.0334], ["Hg", "6h", 0.8254, 0.6508, 0.25], ["O", "12i", 0.0377, 0.3509, 0.6109]], "relaxed_in": "r²SCAN", "starting_structure": "a calculated one from the Materials Project"}, "ground_state": {"method": "r²SCAN", "program": "our DFT code", "energy_above_hull_meV_per_atom": 48, "magnetic_order": "none"}, "notes_on_the_results": {"notes": ["The highest energy at which Ba 5p holds most of the states is −10.32 eV, and the next band begins 3.40 eV above that.", "The rest of the states lies in shells that aren't named, such as most elements' outer s, or in no orbital, as between the atoms. At the conduction-band bottom it is so large that the named shells are a poor description. Most metals' empty p shells aren't projected on, so their neighbours' counts and shares take in part of that weight.", "The remaining notes are on the crystal's structure and ground state.", "The crystal lies 48 meV per atom above another structure of this formula, one from the Materials Project in space group R-3m."]}, "run_times": {"this_property": ["Our DFT code, r²SCAN single point with density of states, 2 runs (24 atoms, 75 k-points, 500-point k-mesh for the density of states): 56 to 62 s each on 16 vCPUs (AMD EPYC).", "Of these, the runs added for the analysis of the shells (methods run: r²SCAN) used 17 vCPU-minutes.", "Of these, the runs added for the analysis of the band edges (methods run: r²SCAN) used 15 vCPU-minutes.", "A calculation may also rest on runs that weren't added for it."]}}